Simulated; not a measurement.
{"formula": "Y2CuZn2", "space_group": "Immm", "property": "plasma frequency and Fermi velocity", "method": {"name": "r²SCAN", "program": "The DFT code and BoltzTraP2 26.3.1", "known_error": "In our tests on 28 metals, its plasma frequencies missed the measured ones by 13% in the median and were mostly too high, most of all in the magnets Fe and FeSn, at 1.7 and 2.6 times the measured."}, "notes": ["BoltzTraP2 interpolated the bands from 2293 irreducible k-points. The sums over the Fermi surface are at 300 K, without spin–orbit coupling. The plasma frequency is Drude's, unscreened. All electrons are taken to have one mean free path λ, which isn't calculated. Correlations that make electrons heavier are left out."], "values": {"plasma_frequency_eV": 3.71, "rms_fermi_velocity_1e5_m_per_s": 3.73, "resistivity_times_mean_free_path_1e-16_ohm_m2": 14.8, "lowest_plasma_frequency_eV": 3.04, "highest_plasma_frequency_eV": 4.02, "resistivity_times_mean_free_path_along_best_axis_1e-16_ohm_m2": 12.6, "resistivity_times_mean_free_path_along_worst_axis_1e-16_ohm_m2": 20.8}, "structure": {"cell": {"a": 4.29, "b": 5.217, "c": 9.093}, "sites": [["Y", "4i", 0, 0, 0.3054], ["Cu", "2b", 0, 0.5, 0.5], ["Zn", "4g", 0, 0.2499, 0]], "relaxed_in": "r²SCAN", "starting_structure": "a calculated one from the Alexandria database"}, "ground_state": {"method": "r²SCAN", "program": "dft", "energy_above_hull_meV_per_atom": 85, "magnetic_order": "none"}, "notes_on_the_results": {"notes": ["The plasma frequency is 4.02 eV along b, 3.98 along a and 3.04 along c, with a root mean square of 3.71. On their own k-mesh, these sums have 0.77 states per eV and atom at the Fermi level.", "The resistivity times λ is 12.6 × 10⁻¹⁶ Ω m² along a, 13.4 along b and 20.8 along c, with a harmonic mean of 14.8."]}, "run_times": {"this_property": ["r²SCAN single point with band energies, 5 runs (5 atoms, 576 k-points): from 18 s (bands at 130 k-points) to 42 s (bands at 320 k-points) on 4 vCPUs (Intel Xeon), summing to 2.2 min.", "r²SCAN single point with band energies, 2 runs (5 atoms, 576 k-points): 16 s (bands at 903 k-points) and 23 s (bands at 2,293 k-points) on 16 vCPUs (Intel Xeon).", "BoltzTraP2, band interpolation and Boltzmann transport, 4 runs (5 atoms, 5 bands): from 7 s (320 irreducible k-points) to 41 s (2,293 irreducible k-points) on 4 vCPUs (AMD EPYC), summing to 65 s.", "Together these used 24 vCPU-minutes."]}}